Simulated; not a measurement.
{"material": "amorphous In₁₆P₁₂Te₇₂", "nominal_atomic_percent": {"In": 16.0, "P": 12.0, "Te": 72.0}, "how_its_cells_were_made": "A learned potential (a NEP) cooled 6 melts of about 100 atoms (starting temperature 1200 K) at 0.7 K/ps, under 0.3 GPa, and another, PET-MAD, annealed them. VASP, in r²SCAN+rVV10 without spin, then relaxed each glass's atoms and volume at 0 K. The melts were cooled under a load, which was chosen to bring six trial glasses near their measured densities. So fast a quench leaves more disorder than a real glass has, and the composition may really crystallise or unmix.", "cell": "Number 2 of 6. One cell's values scatter about the glass's.", "atoms_in_the_cell": {"In": 16, "P": 12, "Te": 72}, "structure": {"method": "A learned potential's quench, last relaxed in r²SCAN+rVV10 by our DFT code.", "cubic_cell_side_angstrom": 15.081, "positions_angstrom": {"In": [[14.17, 10.88, 8.46], [13.54, 1.93, 9.97], [10.53, 13.16, 1.91], [3.55, 11.07, 2.2], [7.54, 1.14, 3.48], [6.6, 12.97, 10.4], [9.27, 7.94, 3.89], [0.66, 14.87, 7.74], [14.04, 11.56, 0.57], [8.62, 4.08, 0.05], [10.49, 9.91, 0.08], [11.16, 12.31, 5.8], [2.69, 12.19, 10.28], [12.07, 1.69, 13.67], [14.63, 4.45, 7.27], [9.82, 4.28, 11.46]], "P": [[0.44, 9.27, 11.79], [5.28, 1.57, 0.89], [5.25, 0.44, 13.99], [3.09, 3.59, 14.66], [2.82, 2.47, 12.69], [5.36, 14.42, 0.83], [9.33, 6.7, 7.86], [1.0, 4.38, 14.62], [3.05, 1.76, 0.84], [3.0, 0.6, 13.94], [0.66, 11.49, 11.74], [0.6, 2.9, 12.93]], "Te": [[2.53, 4.45, 3.87], [14.82, 3.2, 1.37], [0.35, 12.49, 4.48], [8.7, 0.28, 1.01], [13.3, 4.69, 9.66], [14.97, 7.1, 6.33], [7.31, 3.34, 7.28], [3.06, 13.79, 1.7], [14.98, 5.28, 3.3], [9.81, 4.19, 8.53], [4.59, 5.84, 10.05], [7.9, 4.26, 2.82], [8.45, 2.32, 12.96], [6.45, 11.48, 8.04], [5.71, 7.43, 2.9], [9.53, 10.32, 8.79], [1.65, 1.08, 5.42], [1.4, 7.84, 0.5], [11.98, 8.81, 9.35], [7.27, 10.9, 12.26], [5.08, 9.56, 0.44], [7.71, 7.52, 9.59], [10.8, 12.83, 8.54], [7.66, 6.75, 5.98], [11.66, 6.48, 3.66], [6.03, 1.85, 9.22], [0.88, 9.97, 2.3], [8.91, 10.6, 5.09], [11.48, 14.62, 4.19], [0.98, 0.79, 10.34], [8.21, 0.07, 9.48], [2.53, 8.49, 12.79], [2.09, 3.27, 8.09], [11.38, 0.7, 11.17], [12.06, 13.51, 14.62], [12.88, 9.33, 13.7], [12.28, 4.51, 12.97], [12.18, 7.51, 6.75], [9.61, 12.12, 13.57], [4.25, 14.32, 11.04], [1.93, 5.06, 10.29], [8.62, 8.08, 1.09], [4.8, 11.51, 13.47], [10.88, 2.0, 1.16], [10.64, 6.02, 14.75], [6.21, 13.5, 4.13], [9.11, 7.03, 12.04], [3.1, 5.45, 6.36], [14.76, 0.86, 14.12], [7.47, 13.82, 6.72], [3.46, 8.03, 4.35], [13.77, 7.31, 0.31], [9.45, 1.05, 5.6], [13.58, 12.32, 10.81], [13.61, 2.66, 5.38], [4.15, 9.75, 10.5], [6.01, 4.16, 11.78], [13.5, 10.64, 5.64], [1.28, 12.31, 13.97], [4.23, 0.16, 6.0], [5.33, 2.4, 4.77], [6.47, 6.03, 13.88], [1.7, 12.26, 7.69], [14.39, 13.91, 2.41], [11.91, 10.62, 2.42], [8.05, 11.71, 2.69], [13.03, 0.69, 7.35], [0.43, 8.42, 9.38], [4.58, 5.33, 0.93], [4.38, 10.61, 4.84], [10.36, 4.05, 4.19], [2.99, 8.65, 8.21]]}}, "density": {"method": "The volume that VASP's r²SCAN+rVV10 gave after the learned potential's quench.", "known_error": "It was about 4% under the measured density in 32 chalcogenide glasses and films.", "g_per_cm3": 5.52}, "thermal_conductivity": {"method": "Calculated by the harmonic theory of Allen and Feldman, in r²SCAN+rVV10 without spin, by our plane-wave PAW DFT code. That relaxed the cell's atoms again at its volume, to 0.003 eV/Å, and found its force constants by perturbation theory, at 300 eV and Γ. They were interpolated to 4×4×4 wavevectors, with the long-ranged forces of the Born charges. A mode's diffusivity sums its couplings to the others by the heat flux, and we gave that sum's delta function a Gaussian's standard deviation of 0.29 meV, which is four spacings of the lower half of the modes. The modes have Bose–Einstein statistics, and the structure is frozen at every temperature. Anharmonicity, the long free paths of sound waves, any electrons' heat and a film's interfaces are left out.", "known_error": "It usually reads low, and it failed its check on changes. For about 35 chalcogenide glasses and films at room temperature, it gave a median of about 0.75 of the measured value, and 0.6 to 1.15 for eight in ten. Most bulk selenides read about 0.7, as did Ge₂Sb₂Te₅, the best-measured film, while one laboratory's films and two Te-rich glasses mostly read high. It followed the changes among bulk Ge–Ga–Se glasses, but among like tellurides it did worse than assuming none. Other temperatures are unchecked, and many such glasses soften or crystallise below 600 K.", "at_300_k_w_per_m_k": 0.135, "along_x_y_and_z_at_300_k_w_per_m_k": [0.13, 0.132, 0.144], "by_temperature_w_per_m_k": {"100 K": 0.128, "150 K": 0.132, "200 K": 0.134, "250 K": 0.135, "300 K": 0.135, "400 K": 0.136, "500 K": 0.136, "600 K": 0.136}}, "dielectric_response": {"method": "Perturbation theory in r²SCAN+rVV10 by our DFT code, on one shifted k-point, with the ions' part from the harmonic modes at Γ. One soft mode can dominate that part in a cell.", "known_error": "These weren't checked against measurements, and defect levels in a quenched cell's gap can inflate them. In 99 chalcogenide cells the electronic constant was a median 6% above that of a method in VASP, and the static one 9%. In this cell, the program warned that the k-points may be too few for this response.", "electronic_dielectric_constant": 15.3, "static_dielectric_constant": 37.7, "mean_born_charges_e": {"In": 3.04, "P": 0.01, "Te": -0.68}}, "run_times": ["r²SCAN+rVV10 relaxation, perturbation theory with a field and Allen–Feldman sums in our DFT code (100 atoms): 2,863 s on 16 vCPUs (AMD EPYC)."]}